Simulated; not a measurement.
{"material": "NbN on H-terminated diamond(001)", "family": "contacts to diamond", "design": {"semiconductor": "diamond", "face": "(001)", "contact": "NbN", "termination": "H"}, "name": "NbN on H-terminated diamond(001)", "semiconductor": "diamond", "semiconductor_face": "(001)", "contact": "NbN", "contact_structure": "rock salt", "contact_space_group": "Fm-3m", "spin": "none, so any magnetic order is left out", "terminating_element": "H", "segregated_element": null, "method": "Periodic cells of alternating semiconductor and contact, each with two interfaces and its own orientation of the contact, which takes the strain. The learned potential PET-MAD chose each cell's endings and arrangement. Our DFT code then relaxed all but the semiconductor's middle in r²SCAN (PAW, 480 eV). A barrier joins r²SCAN's Fermi level to the bulk's HSE06 band edges through the electrostatic potential in that middle, with spin–orbit coupling in the valence edge. It and the interface energy are means of the cell's two interfaces. The interface energy is against the bulk semiconductor and a bulk supercell of the strained contact that is free to distort, at the chemical potentials given, which are in the middle of any range that is left free, and against the pure element for any added atoms. That supercell has the area in which the cell was searched, and is at least 8 Å thick. The interface energy with no reservoir has each cell at the potentials that favour it least, of those that the two crystals allow. A relaxation has settled once its forces are under 0.12 eV/Å and the next step promises under 0.03 eV, or once they are under 0.35 eV/Å and two steps have gained under 0.03 eV.", "check_against_measurements": {"summary": "This method failed its comparison with measurements on such contacts. Against published hole barriers of 38 contacts on bare or terminated diamond, it was 0.62 eV off (root mean square), and 0.31 eV too high on average. The difference between two contacts or terminations was 0.66 eV off, which ties with the 0.67 eV of predicting none. Compounds and interface energies are unchecked. That comparison came before terminated faces were made to keep their order, and a rerun of most of those cases was no better. The calculated gap is 5.30 eV, against a measured 5.47 (as quoted by Baumann and Nemanich, Journal of Applied Physics 83, 2072, 1998). So these values are this method's, and aren't known to be a real contact's.", "properties": {}}, "notes": ["with one cell, the barrier is that of the arrangement found, and another search could give a different one", "every interface is clean and at 0 K; the search lets the outer 3 to 4 Å of each crystal mix, which for a reactive metal can take up most or all of the contact, as that may be only 11 Å thick", "the search is short and can miss the lowest arrangement, and the barriers have no image lowering or band bending", "the k-mesh is shifted to leave out the zone's centre, so states at a band's very edge aren't sampled; a negative barrier means that the Fermi level lies in the band, and its size is rough", "VASP supplied the band edges' small steps from the k-mesh to the true extrema, and the spin–orbit shift", "each face has one terminating atom for each of its outer atoms, and the search favoured arrangements that keep that layer on it under the contact"], "caution": "Some of these results are doubtful; see the notes after them.", "electron_barrier_eV": 4.11, "hole_barrier_eV": 1.18, "hse06_band_gap_eV": 5.3, "interface_energy_J_per_m2": 1.67, "interface_energy_with_no_reservoir_J_per_m2": 1.67, "values_are": "means over the cells", "cells_without_a_result": 0, "barrier_standard_error_eV": 0.14, "barrier_standard_error_is": "from the 0.14 eV by which such a contact's cells usually scatter", "chemical_potentials_against_the_elements_eV": {"C": 0.0, "Nb": -1.11, "N": -1.11}, "cells": [{"contact_face": "(100)", "contact_strains_percent": [2.1, 2.1], "area_angstrom2": 50.7, "formula": "C176H16N35Nb35", "electron_barrier_eV": 4.11, "hole_barrier_eV": 1.18, "interface_energy_J_per_m2": 1.67, "k_mesh": [4, 4, 1], "largest_force_eV_per_angstrom": 0.185, "relaxation_settled": false, "thickest_mixed_layer_angstrom": 0.0, "contact_atoms": 70, "contact_atoms_over_3.6_angstrom_from_the_semiconductors": 70, "structure_from_the_learned_potential": {"lattice_angstrom": [[5.035, 5.035, 0.0], [-5.035, 5.035, 0.0], [-1.924, 0.327, 41.992]], "species": ["N", "N", "N", "N", "N", "Nb", "Nb", "Nb", "Nb", "Nb", "Nb", "Nb", "Nb", "Nb", "Nb", "N", "N", "N", "N", "N", "H", "H", "H", "H", "H", "H", "H", "H", "C", "C", "C", "C", "C", "C", "C", "C", "C", "C", "C", "C", "C", "C", "C", "C", "C", "C", "C", "C", "C", "C", "C", "C", "C", "C", "C", "C", "C", "C", "C", "C", "C", "C", "C", "C", "C", "C", "C", "C", "C", "C", "C", "C", "C", "C", "C", "C", "C", "C", "C", "C", "C", "C", "C", "C", "C", "C", "C", "C", "C", "C", "C", "C", "C", "C", "C", "C", "C", "C", "C", "C", "C", "C", "C", "C", "C", "C", "C", "C", "C", "C", "C", "C", "C", "C", "C", "C", "C", "C", "C", "C", "C", "C", "C", "C", "C", "C", "C", "C", "C", "C", "C", "C", "C", "C", "C", "C", "C", "C", "C", "C", "C", "C", "C", "C", "C", "C", "C", "C", "C", "C", "C", "C", "C", "C", "C", "C", "C", "C", "C", "C", "C", "C", "C", "C", "C", "C", "C", "C", "C", "C", "C", "C", "C", "C", "C", "C", "C", "C", "C", "C", "C", "C", "C", "C", "C", "C", "C", "C", "C", "C", "C", "C", "C", "C", "C", "C", "C", "C", "C", "C", "C", "C", "C", "C", "H", "H", "H", "H", "H", "H", "H", "H", "N", "N", "N", "N", "N", "Nb", "Nb", "Nb", "Nb", "Nb", "Nb", "Nb", "Nb", "Nb", "Nb", "N", "N", "N", "N", "N", "Nb", "Nb", "Nb", "Nb", "Nb", "N", "N", "N", "N", "N", "Nb", "Nb", "Nb", "Nb", "Nb", "N", "N", "N", "N", "N", "Nb", "Nb", "Nb", "Nb", "Nb", "N", "N", "N", "N", "N"], "cartesian_positions_angstrom": [[0.464, 4.005, -16.242], [-0.661, 1.143, -16.233], [-2.424, 5.175, -16.231], [1.473, 7.261, -16.265], [-1.515, 8.167, -16.226], [-1.586, 3.16, -16.107], [-0.383, 6.08, -16.14], [-4.49, 4.291, -16.143], [2.349, 5.19, -16.113], [1.41, 1.98, -16.181], [-1.549, 8.204, -14.206], [-0.503, 1.11, -14.172], [1.498, 7.099, -14.169], [0.477, 4.171, -14.172], [-2.565, 5.107, -14.17], [-1.523, 3.117, -13.906], [-0.547, 6.159, -13.935], [1.501, 2.126, -13.962], [0.47, 9.149, -13.926], [2.51, 5.128, -13.884], [-3.796, 3.783, -9.826], [-1.246, 6.283, -9.834], [-1.237, 3.763, -9.837], [1.257, 6.29, -9.823], [1.244, 1.275, -9.832], [-1.232, 8.805, -9.821], [3.789, 6.282, -9.824], [1.238, 3.782, -9.822], [0.809, 8.811, -8.823], [-0.806, 8.801, -8.816], [-0.814, 3.775, -8.829], [-0.813, 6.296, -8.832], [0.806, 6.293, -8.828], [0.816, 1.258, -8.826], [-0.808, 1.259, -8.824], [0.803, 3.771, -8.822], [-1.17, 2.521, -8.011], [-1.162, 5.038, -8.02], [-3.866, 5.034, -8.019], [1.167, 7.55, -8.015], [3.874, 5.029, -8.013], [1.161, 2.517, -8.011], [1.164, 5.034, -8.015], [-1.164, 7.542, -8.007], [2.515, 7.554, -7.195], [-2.516, 5.03, -7.21], [2.522, 5.034, -7.2], [2.515, 2.511, -7.207], [-0.002, 5.035, -7.024], [0.002, 7.551, -7.024], [-0.003, 2.519, -7.021], [0.007, -0.004, -7.025], [-2.515, 3.778, -6.273], [2.522, 6.292, -6.27], [2.517, 3.772, -6.28], [-2.523, 6.286, -6.279], [0.002, 8.807, -6.174], [0.002, 1.257, -6.172], [-0.001, 3.779, -6.171], [0.001, 6.293, -6.171], [-1.273, 3.774, -5.333], [-3.762, 3.775, -5.331], [1.275, 6.292, -5.335], [3.768, 6.287, -5.334], [3.761, 3.775, -5.337], [-1.277, 6.293, -5.335], [1.275, 3.774, -5.334], [-3.763, 6.293, -5.333], [-1.272, 7.555, -4.445], [1.271, 7.546, -4.446], [-1.274, 5.031, -4.445], [-1.272, 2.512, -4.453], [1.272, 2.515, -4.448], [3.765, 5.033, -4.448], [-3.762, 5.035, -4.447], [1.272, 5.034, -4.447], [0.0, 0.0, -3.561], [0.0, 2.518, -3.561], [-2.518, 2.518, -3.561], [-2.518, 5.036, -3.561], [2.518, 2.518, -3.561], [2.518, 5.036, -3.561], [0.0, 5.036, -3.561], [0.0, 7.553, -3.561], [0.0, 1.259, -2.67], [0.0, 3.777, -2.67], [-2.518, 3.777, -2.67], [-2.518, 6.294, -2.67], [2.518, 3.777, -2.67], [2.518, 6.294, -2.67], [0.0, 6.294, -2.67], [0.0, 8.812, -2.67], [-3.777, 3.777, -1.78], [1.259, 1.259, -1.78], [-1.259, 1.259, -1.78], [-1.259, 3.777, -1.78], [-1.259, 6.294, -1.78], [3.777, 3.777, -1.78], [1.259, 3.777, -1.78], [1.259, 6.294, -1.78], [-3.777, 5.036, -0.89], [1.259, 2.518, -0.89], [-1.259, 2.518, -0.89], [-1.259, 5.036, -0.89], [-1.259, 7.553, -0.89], [3.777, 5.036, -0.89], [1.259, 5.036, -0.89], [1.259, 7.553, -0.89], [-2.518, 2.518, 0.0], [-2.518, 5.036, 0.0], [0.0, 0.0, 0.0], [0.0, 2.518, 0.0], [0.0, 5.036, 0.0], [0.0, 7.553, 0.0], [2.518, 2.518, 0.0], [2.518, 5.036, 0.0], [-2.518, 3.777, 0.89], [-2.518, 6.294, 0.89], [0.0, 1.259, 0.89], [0.0, 3.777, 0.89], [0.0, 6.294, 0.89], [0.0, 8.812, 0.89], [2.518, 3.777, 0.89], [2.518, 6.294, 0.89], [-1.259, 1.259, 1.78], [-1.259, 3.777, 1.78], [-3.777, 3.777, 1.78], [1.259, 1.259, 1.78], [1.259, 3.777, 1.78], [1.259, 6.294, 1.78], [-1.259, 6.294, 1.78], [3.777, 3.777, 1.78], [-1.259, 2.518, 2.67], [-1.259, 5.036, 2.67], [-3.777, 5.036, 2.67], [1.259, 2.518, 2.67], [1.259, 5.036, 2.67], [1.259, 7.553, 2.67], [-1.259, 7.553, 2.67], [3.777, 5.036, 2.67], [0.0, 0.0, 3.561], [0.0, 2.518, 3.561], [-2.518, 2.518, 3.561], [-2.518, 5.036, 3.561], [2.518, 2.518, 3.561], [2.518, 5.036, 3.561], [0.0, 5.036, 3.561], [0.0, 7.553, 3.561], [2.517, 3.777, 4.448], [-2.517, 3.777, 4.445], [2.519, 6.293, 4.446], [-2.516, 6.294, 4.445], [-0.002, 1.26, 4.452], [0.002, 8.812, 4.455], [0.001, 6.294, 4.455], [-0.003, 3.777, 4.456], [3.763, 3.776, 5.339], [1.27, 3.779, 5.338], [-3.761, 3.777, 5.343], [-1.274, 3.782, 5.34], [3.764, 6.293, 5.339], [-3.762, 6.29, 5.338], [1.272, 6.294, 5.338], [-1.271, 6.292, 5.337], [1.268, 2.518, 6.224], [3.763, 5.034, 6.23], [-3.76, 5.034, 6.229], [1.265, 5.036, 6.224], [-1.27, 5.037, 6.228], [1.279, 7.551, 6.235], [-1.272, 2.52, 6.227], [-1.273, 7.551, 6.23], [0.002, 2.516, 7.068], [0.003, 0.001, 7.066], [0.001, 7.552, 7.068], [-0.001, 5.036, 7.072], [-2.522, 7.556, 7.166], [-2.515, 5.037, 7.166], [2.509, 5.029, 7.162], [-2.511, 2.519, 7.175], [0.002, 1.26, 7.923], [0.003, 6.297, 7.923], [-0.004, 8.81, 7.916], [-0.003, 3.772, 7.92], [2.52, 6.293, 8.09], [-2.524, 6.299, 8.089], [2.511, 3.775, 8.09], [-2.524, 3.778, 8.092], [-1.167, 1.261, 8.909], [-1.173, 6.297, 8.9], [1.167, 1.258, 8.907], [1.168, 6.292, 8.904], [-1.174, 3.772, 8.904], [1.164, 8.807, 8.902], [-1.174, 8.812, 8.901], [1.164, 3.772, 8.906], [0.803, 5.032, 9.713], [0.805, 7.552, 9.712], [-0.817, 7.553, 9.715], [0.811, 2.514, 9.719], [-0.817, 5.036, 9.709], [4.227, 5.033, 9.714], [-4.224, 5.031, 9.712], [-0.81, 2.519, 9.727], [-1.25, 5.031, 10.712], [-1.264, 7.542, 10.711], [-3.789, 5.035, 10.714], [1.24, 5.031, 10.715], [-1.25, 2.525, 10.727], [1.232, 7.572, 10.717], [3.788, 5.031, 10.714], [1.236, 2.518, 10.724], [1.43, 8.568, 14.702], [3.457, 4.549, 14.748], [-0.552, 2.502, 14.776], [-2.598, 6.535, 14.812], [0.427, 5.545, 14.757], [-1.578, 4.484, 15.011], [-0.593, 7.562, 15.008], [1.479, 3.552, 15.012], [2.426, 6.602, 15.003], [0.422, 0.456, 15.029], [-3.477, 3.483, 16.922], [3.396, 4.387, 16.955], [-0.724, 2.593, 16.974], [0.43, 5.506, 16.943], [-2.526, 6.697, 17.009], [0.422, 0.506, 17.058], [-1.6, 4.653, 17.104], [1.327, 3.513, 17.087], [2.432, 6.44, 17.096], [-0.456, 7.529, 17.087], [1.621, 3.455, 19.243], [0.381, 0.45, 19.314], [-0.701, 7.607, 19.257], [-1.609, 4.364, 19.278], [2.528, 6.689, 19.296], [1.338, 8.549, 19.148], [0.422, 5.541, 19.258], [-0.415, 2.497, 19.192], [3.423, 4.648, 19.19], [-2.618, 6.391, 19.25], [-0.71, 2.522, 21.372], [3.424, 4.398, 21.393], [-2.438, 6.702, 21.43], [1.637, 8.492, 21.337], [0.33, 5.534, 21.499], [-0.388, 7.606, 21.403], [-1.602, 4.601, 21.43], [2.396, 6.4, 21.447], [1.325, 3.53, 21.376], [0.476, 0.498, 21.447], [2.708, 6.446, 23.599], [1.66, 3.476, 23.501], [0.383, 0.512, 23.626], [-0.54, 7.345, 23.542], [-1.415, 4.614, 23.59], [-2.608, 6.455, 23.618], [1.562, 8.489, 23.583], [0.682, 5.469, 23.67], [-0.413, 2.595, 23.572], [3.619, 4.376, 23.609]]}, "structure_relaxed_in_r2scan": {"lattice_angstrom": [[5.035, 5.035, 0.0], [-5.035, 5.035, 0.0], [-1.935, 0.371, 41.39]], "species": ["N", "N", "N", "N", "N", "Nb", "Nb", "Nb", "Nb", "Nb", "Nb", "Nb", "Nb", "Nb", "Nb", "N", "N", "N", "N", "N", "H", "H", "H", "H", "H", "H", "H", "H", "C", "C", "C", "C", "C", "C", "C", "C", "C", "C", "C", "C", "C", "C", "C", "C", "C", "C", "C", "C", "C", "C", "C", "C", "C", "C", "C", "C", "C", "C", "C", "C", "C", "C", "C", "C", "C", "C", "C", "C", "C", "C", "C", "C", "C", "C", "C", "C", "C", "C", "C", "C", "C", "C", "C", "C", "C", "C", "C", "C", "C", "C", "C", "C", "C", "C", "C", "C", "C", "C", "C", "C", "C", "C", "C", "C", "C", "C", "C", "C", "C", "C", "C", "C", "C", "C", "C", "C", "C", "C", "C", "C", "C", "C", "C", "C", "C", "C", "C", "C", "C", "C", "C", "C", "C", "C", "C", "C", "C", "C", "C", "C", "C", "C", "C", "C", "C", "C", "C", "C", "C", "C", "C", "C", "C", "C", "C", "C", "C", "C", "C", "C", "C", "C", "C", "C", "C", "C", "C", "C", "C", "C", "C", "C", "C", "C", "C", "C", "C", "C", "C", "C", "C", "C", "C", "C", "C", "C", "C", "C", "C", "C", "C", "C", "C", "C", "C", "C", "C", "C", "C", "C", "C", "C", "C", "C", "H", "H", "H", "H", "H", "H", "H", "H", "N", "N", "N", "N", "N", "Nb", "Nb", "Nb", "Nb", "Nb", "Nb", "Nb", "Nb", "Nb", "Nb", "N", "N", "N", "N", "N", "Nb", "Nb", "Nb", "Nb", "Nb", "N", "N", "N", "N", "N", "Nb", "Nb", "Nb", "Nb", "Nb", "N", "N", "N", "N", "N", "Nb", "Nb", "Nb", "Nb", "Nb", "N", "N", "N", "N", "N"], "cartesian_positions_angstrom": [[0.394, 3.964, -15.771], [-0.685, 1.168, -15.749], [-2.403, 5.204, -15.854], [1.407, 7.27, -15.782], [-1.526, 8.17, -15.698], [-1.701, 3.16, -15.718], [-0.353, 6.069, -15.72], [-4.479, 4.302, -15.64], [2.355, 5.145, -15.575], [1.432, 1.984, -15.682], [-1.595, 8.253, -13.676], [-0.435, 1.058, -13.704], [1.513, 7.036, -13.693], [0.57, 4.236, -13.709], [-2.618, 5.089, -13.736], [-1.518, 3.147, -13.541], [-0.548, 6.138, -13.502], [1.488, 2.154, -13.436], [0.462, 9.103, -13.392], [2.56, 5.178, -13.282], [-3.802, 3.776, -9.844], [-1.237, 6.294, -9.845], [-1.236, 3.774, -9.845], [1.239, 6.293, -9.844], [1.238, 1.259, -9.842], [-1.238, 8.814, -9.848], [3.794, 6.292, -9.843], [1.241, 3.777, -9.844], [0.811, 8.811, -8.835], [-0.811, 8.813, -8.84], [-0.81, 3.776, -8.837], [-0.81, 6.295, -8.837], [0.812, 6.295, -8.837], [0.808, 1.258, -8.835], [-0.814, 1.258, -8.836], [0.812, 3.777, -8.837], [-1.17, 2.518, -8.025], [-1.169, 5.035, -8.027], [-3.865, 5.035, -8.026], [1.17, 7.552, -8.025], [3.866, 5.034, -8.026], [1.169, 2.518, -8.027], [1.168, 5.036, -8.026], [-1.169, 7.555, -8.028], [2.518, 7.553, -7.215], [-2.516, 5.033, -7.214], [2.517, 5.034, -7.215], [2.518, 2.519, -7.216], [-0.0, 5.037, -7.032], [-0.001, 7.554, -7.034], [0.0, 2.518, -7.034], [0.0, 0.001, -7.034], [-2.518, 3.775, -6.288], [2.517, 6.294, -6.29], [2.518, 3.776, -6.289], [-2.518, 6.295, -6.291], [0.0, 8.813, -6.182], [-0.002, 1.26, -6.182], [0.0, 3.777, -6.182], [0.002, 6.296, -6.182], [-1.272, 3.777, -5.344], [-3.763, 3.775, -5.344], [1.273, 6.293, -5.341], [3.762, 6.294, -5.343], [3.764, 3.777, -5.343], [-1.272, 6.292, -5.346], [1.273, 3.778, -5.345], [-3.764, 6.294, -5.345], [-1.272, 7.551, -4.455], [1.272, 7.554, -4.452], [-1.272, 5.035, -4.453], [-1.273, 2.518, -4.453], [1.272, 2.519, -4.454], [3.763, 5.035, -4.452], [-3.763, 5.034, -4.454], [1.273, 5.034, -4.451], [0.0, 0.0, -3.561], [0.0, 2.518, -3.561], [-2.518, 2.518, -3.561], [-2.518, 5.036, -3.561], [2.518, 2.518, -3.561], [2.518, 5.036, -3.561], [0.0, 5.036, -3.561], [0.0, 7.553, -3.561], [0.0, 1.259, -2.67], [0.0, 3.777, -2.67], [-2.518, 3.777, -2.67], [-2.518, 6.294, -2.67], [2.518, 3.777, -2.67], [2.518, 6.294, -2.67], [0.0, 6.294, -2.67], [0.0, 8.812, -2.67], [-3.777, 3.777, -1.78], [1.259, 1.259, -1.78], [-1.259, 1.259, -1.78], [-1.259, 3.777, -1.78], [-1.259, 6.294, -1.78], [3.777, 3.777, -1.78], [1.259, 3.777, -1.78], [1.259, 6.294, -1.78], [-3.777, 5.036, -0.89], [1.259, 2.518, -0.89], [-1.259, 2.518, -0.89], [-1.259, 5.036, -0.89], [-1.259, 7.553, -0.89], [3.777, 5.036, -0.89], [1.259, 5.036, -0.89], [1.259, 7.553, -0.89], [-2.518, 2.518, 0.0], [-2.518, 5.036, 0.0], [0.0, 0.0, 0.0], [0.0, 2.518, 0.0], [0.0, 5.036, 0.0], [0.0, 7.553, 0.0], [2.518, 2.518, 0.0], [2.518, 5.036, 0.0], [-2.518, 3.777, 0.89], [-2.518, 6.294, 0.89], [0.0, 1.259, 0.89], [0.0, 3.777, 0.89], [0.0, 6.294, 0.89], [0.0, 8.812, 0.89], [2.518, 3.777, 0.89], [2.518, 6.294, 0.89], [-1.259, 1.259, 1.78], [-1.259, 3.777, 1.78], [-3.777, 3.777, 1.78], [1.259, 1.259, 1.78], [1.259, 3.777, 1.78], [1.259, 6.294, 1.78], [-1.259, 6.294, 1.78], [3.777, 3.777, 1.78], [-1.259, 2.518, 2.67], [-1.259, 5.036, 2.67], [-3.777, 5.036, 2.67], [1.259, 2.518, 2.67], [1.259, 5.036, 2.67], [1.259, 7.553, 2.67], [-1.259, 7.553, 2.67], [3.777, 5.036, 2.67], [0.0, 0.0, 3.561], [0.0, 2.518, 3.561], [-2.518, 2.518, 3.561], [-2.518, 5.036, 3.561], [2.518, 2.518, 3.561], [2.518, 5.036, 3.561], [0.0, 5.036, 3.561], [0.0, 7.553, 3.561], [2.52, 3.777, 4.445], [-2.518, 3.776, 4.444], [2.518, 6.294, 4.447], [-2.518, 6.294, 4.445], [-0.001, 1.259, 4.456], [0.001, 8.812, 4.456], [0.0, 6.294, 4.457], [0.002, 3.776, 4.458], [3.763, 3.778, 5.341], [1.276, 3.778, 5.341], [-3.76, 3.776, 5.341], [-1.275, 3.776, 5.34], [3.762, 6.293, 5.343], [-3.762, 6.294, 5.342], [1.273, 6.295, 5.343], [-1.274, 6.296, 5.342], [1.272, 2.518, 6.231], [3.762, 5.035, 6.233], [-3.762, 5.035, 6.231], [1.276, 5.035, 6.232], [-1.272, 5.035, 6.231], [1.274, 7.554, 6.232], [-1.275, 2.517, 6.231], [-1.274, 7.555, 6.231], [-0.002, 2.519, 7.07], [0.0, -0.001, 7.07], [-0.0, 7.554, 7.069], [0.002, 5.036, 7.07], [-2.518, 7.555, 7.178], [-2.517, 5.036, 7.179], [2.519, 5.035, 7.18], [-2.519, 2.516, 7.18], [-0.0, 1.259, 7.923], [0.002, 6.295, 7.923], [0.0, 8.812, 7.924], [0.002, 3.777, 7.924], [2.518, 6.292, 8.105], [-2.518, 6.297, 8.107], [2.518, 3.777, 8.107], [-2.519, 3.776, 8.107], [-1.17, 1.258, 8.915], [-1.167, 6.295, 8.916], [1.167, 1.26, 8.917], [1.171, 6.297, 8.916], [-1.168, 3.777, 8.916], [1.168, 8.811, 8.92], [-1.169, 8.812, 8.917], [1.17, 3.776, 8.918], [0.817, 5.038, 9.726], [0.81, 7.551, 9.73], [-0.812, 7.554, 9.728], [0.81, 2.519, 9.728], [-0.805, 5.036, 9.724], [4.224, 5.036, 9.726], [-4.225, 5.036, 9.728], [-0.811, 2.516, 9.725], [-1.236, 5.037, 10.73], [-1.24, 7.555, 10.735], [-3.796, 5.035, 10.734], [1.242, 5.038, 10.734], [-1.237, 2.515, 10.733], [1.236, 7.553, 10.738], [3.798, 5.035, 10.734], [1.238, 2.518, 10.735], [1.406, 8.491, 14.53], [3.469, 4.561, 14.592], [-0.514, 2.492, 14.624], [-2.584, 6.469, 14.534], [0.422, 5.505, 14.733], [-1.613, 4.407, 14.894], [-0.707, 7.559, 14.88], [1.509, 3.514, 14.9], [2.463, 6.623, 14.884], [0.524, 0.409, 14.846], [-3.463, 3.503, 16.811], [3.396, 4.362, 16.873], [-0.782, 2.578, 16.84], [0.569, 5.489, 16.894], [-2.551, 6.704, 16.766], [0.432, 0.493, 16.88], [-1.528, 4.697, 16.946], [1.29, 3.475, 17.015], [2.475, 6.406, 17.005], [-0.413, 7.497, 16.936], [1.61, 3.418, 19.191], [0.516, 0.59, 19.201], [-0.714, 7.542, 19.105], [-1.615, 4.332, 19.073], [2.486, 6.673, 19.25], [1.333, 8.575, 19.038], [0.445, 5.532, 19.154], [-0.439, 2.5, 19.053], [3.498, 4.612, 19.126], [-2.54, 6.383, 18.982], [-0.682, 2.453, 21.282], [3.373, 4.367, 21.343], [-2.525, 6.708, 21.182], [1.662, 8.406, 21.229], [0.301, 5.582, 21.461], [-0.441, 7.629, 21.243], [-1.597, 4.59, 21.242], [2.406, 6.341, 21.364], [1.278, 3.571, 21.292], [0.483, 0.455, 21.287], [2.702, 6.497, 23.482], [1.622, 3.559, 23.401], [0.326, 0.584, 23.38], [-0.484, 7.337, 23.415], [-1.421, 4.697, 23.449], [-2.624, 6.56, 23.431], [1.534, 8.526, 23.434], [0.693, 5.498, 23.613], [-0.454, 2.67, 23.473], [3.606, 4.405, 23.531]]}}], "notes_on_the_results": {"notes": ["the relaxation of cell 1 stopped before it had settled, so those values aren't a fully relaxed interface's", "at this strain the contact's ideal crystal is unstable, and distorts in the cell as it does in the bulk; the interface energy is rough, since a thin film needn't distort just as that bulk does, and each 0.03 eV an atom between them is worth about 0.3 J/m², or 20% of the interface energy"]}, "run_times": ["structure search with the learned potential PET-MAD, 3 runs (175 to 262 atoms): 876 to 1,419 s each on 16 vCPUs (AMD EPYC, Intel Xeon).", "r²SCAN relaxation in our DFT code (262 atoms): 783 s on 16 vCPUs (AMD EPYC).", "r²SCAN single point in our DFT code (262 atoms): 841 s on 16 vCPUs (AMD EPYC).", "relaxation of the strained bulk contact with the learned potential PET-MAD (2 atoms): 13 s on 4 vCPUs (AMD EPYC).", "relaxations of a shaken bulk supercell with the learned potential PET-MAD (40 atoms): 72 s on 16 vCPUs (AMD EPYC).", "r²SCAN relaxation of a bulk supercell of the contact in our DFT code (40 atoms): 66 s on 16 vCPUs (Intel Xeon).", "r²SCAN single point of a bulk supercell of the contact in our DFT code, 2 runs (40 atoms): 45 to 51 s each on 16 vCPUs (Intel Xeon).", "r²SCAN single points of the bulk references in our DFT code (2 atoms): 8 s on 16 vCPUs (Intel Xeon)."]}